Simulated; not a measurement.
{"title": "H* + H* → H₂(g), at the two atoms of one dimer (Si–H and Si–H) on H-covered Si(001)-2×1, with one Ga atom in the nearest like top site that isn't bonded to the site", "sort": "recombinative desorption", "process": "epitaxy on Si from the vapour, or its doping, pretreatment or contamination", "equation": "H* + H* → H₂(g)", "surface": "H-covered Si(001)-2×1, with one Ga atom in the nearest like top site that isn't bonded to the site: rows of dimers, eight to a cell. Each dangling bond bears H, except on Ga. The site is the two atoms of one dimer (Si and Si), which each bear H. In the equation, * marks a group on the surface.", "series": [{"series": "recombinative desorption, as a guest atom changes (reaction: H* + H* → H₂(g); crystal: Si; face: (001)-2×1; cover of the other sites: H; at the two atoms of one dimer (Si–H and Si–H))", "what_changes": "a guest atom", "here": "with one Ga atom in the nearest like top site that isn't bonded to the site"}, {"series": "recombinative desorption, as the cover of the other sites changes (reaction: H* + H* → H₂(g); crystal: Si; face: (001)-2×1; a guest atom: with one Ga atom in the nearest like top site that isn't bonded to the site; at the two atoms of one dimer (Si–H and Si–H))", "what_changes": "the cover of the other sites", "here": "H"}, {"series": "recombinative desorption, as the reaction changes (crystal: Si; face: (001)-2×1; cover of the other sites: H; site: the two atoms of one dimer; a guest atom: with one Ga atom in the nearest like top site that isn't bonded to the site)", "what_changes": "the reaction", "here": "H* + H* → H₂(g), at the two atoms of one dimer (Si–H and Si–H)"}, {"series": "recombinative desorption, as the site changes (reaction: H* + H* → H₂(g); crystal: Si; face: (001)-2×1; cover of the other sites: H; a guest atom: with one Ga atom in the nearest like top site that isn't bonded to the site)", "what_changes": "the site", "here": "at the two atoms of one dimer (Si–H and Si–H)"}], "method": {"slab": "The slab has 7 atomic layers, and was built at the bulk's r²SCAN+rVV10 lattice constants. Its lowest two layers are held, as is the underside's ending of H. The top's reconstruction and cover were chosen, and weren't tested against others. For this record DFT relaxed all but the 64 held atoms of the slab's 159 (GaSi₁₁₁H₄₇), in a periodic cell of 15.37 by 15.37 Å at 90° (2.36 nm²) that is 25 Å high.", "dft": "Plane-wave PAW DFT in our DFT code, with a cutoff of 510 eV (around which the plane waves fade out), the single k-point (0.25, 0.25), Gaussian smearing of 0.02 eV and a dipole correction. Each gas is one molecule in a box, at the same cutoff. Structures were converged on r²SCAN+rVV10's own forces, to 0.03 eV/Å unless a doubt says otherwise, by our optimiser, in which a learned potential only chooses the next point. Each energy is then a single point with a search for lower electronic states, magnetic ones included. The values in HSE06-D3(BJ), rev-vdW-DF2 and RPBE are such single points on r²SCAN+rVV10's structures, and not those methods' own minima or saddles. RPBE has no dispersion term, so can put a state that dispersion binds, as it does a large adsorbed molecule, far too high.", "search": "Paths were searched with the potential PET-MAD (PET-MAD-S 1.6, learned from r²SCAN without spin), with D3(BJ) added. From 3 choices of reacting atoms it relaxed 96 poses with the bonds half made, tried to climb from 3 of them to saddles, and drove the bonds from 10 other starts, and found 13 paths, repeats included. 2 of the lowest paths were then tried in DFT. The record gives one that runs downhill from the gas if there is one, and otherwise the lowest, preferring those without side reactions. Each saddle has a negative curvature in DFT, and was followed down on both sides. A lower path, or another reaction altogether, may exist.", "zero_point_terms": "They are harmonic, from the vibrations of 8 atoms at and around the reacting bonds, with all the others held. Each is for r²SCAN+rVV10's own states, and needn't suit a method whose value is between others."}, "known_errors": ["This sort of step missed our check against measurements. Against 6 measured barriers to the desorption of H₂ from Si, Ge and diamond, and of HCl and HBr from Ge, with zero-point terms added and the lowest of our mechanisms for each, r²SCAN+rVV10 was off by 0.33 eV on average (15% of their mean size), and too high in 4. On the same structures the error was 0.34 eV (15%) in HSE06-D3(BJ), 0.43 eV (19%) in rev-vdW-DF2, 0.49 eV (21%) in RPBE. Of 8 differences over 0.3 eV between those cases, r²SCAN+rVV10 had the right sign in 8, and was off by 0.63 eV (39%) on average. Most of the references rest on desorption peaks with an assumed prefactor, and are uncertain by about 15%. The largest misses, on diamond, are each for one mechanism. ", "In 94 random steps of this kind, a second search with two to four times the tries found a path more than 0.1 eV lower, or one with no barrier, in 6, where barriers averaged 1.0 eV. Six slower ones hadn't ended, and neither search can find a mechanism that wasn't among its routes.", "On our structures, mostly of non-metals, VASP's single points repeated 133 of r²SCAN+rVV10's barriers to 0.008 eV on average (1% of their mean size), and 159 reaction energies to 0.012 eV (1%). A finer k-mesh moved such values by under 0.01 eV on average (under 1%), and by 0.17 eV at most.", "Energies are electronic ones, extrapolated to no smearing, with no zero-point, thermal or entropy terms and no spin–orbit coupling. They hold for this slab and coverage, and the slab's size wasn't varied for this case."], "reacting_bonds": {"site_and_mechanism": "the two groups join and leave", "bonds_to_form": ["H158–H159"], "bonds_to_break": ["Si11–H158", "Si12–H159"], "pairs_that_the_search_drew_together": ["Si11–H159"]}, "outcome": "One saddle was found on the path.", "values": [{"quantity": "barrier", "definition": "The energy of the saddle less that of the surface before the step.", "eV": {"r²SCAN+rVV10": 2.67, "HSE06-D3(BJ)": 2.63, "rev-vdW-DF2": 2.5, "RPBE": 2.52}, "agreement": "The slab's 3 methods with dispersion span 0.17 eV, or 6% of r²SCAN+rVV10's value.", "zero_point_term_to_add_eV": {"r²SCAN+rVV10": -0.1}}, {"quantity": "reverse barrier", "definition": "The energy of the saddle less that of the path's end.", "eV": {"r²SCAN+rVV10": 0.54, "HSE06-D3(BJ)": 0.56, "rev-vdW-DF2": 0.65, "RPBE": 0.72}, "agreement": "The slab's 3 methods with dispersion span 0.11 eV, or 20% of r²SCAN+rVV10's value.", "zero_point_term_to_add_eV": {"r²SCAN+rVV10": 0.01}}, {"quantity": "reaction energy", "definition": "The energy of the products apart less that of the surface before the step. It's negative where the step releases energy. The surface after is the lowest of 3 relaxed forms.", "eV": {"r²SCAN+rVV10": 2.17, "HSE06-D3(BJ)": 2.15, "rev-vdW-DF2": 1.91, "RPBE": 1.79}, "agreement": "The slab's 3 methods with dispersion agree on the sign, and span 0.26 eV, or 12% of r²SCAN+rVV10's value. RPBE, without dispersion, has the same sign as r²SCAN+rVV10.", "zero_point_term_to_add_eV": {"r²SCAN+rVV10": -0.16}}, {"quantity": "reaction energy before anything leaves", "definition": "The energy of the path's end less that of the surface before the step.", "eV": {"r²SCAN+rVV10": 2.13, "HSE06-D3(BJ)": 2.08, "rev-vdW-DF2": 1.85, "RPBE": 1.8}, "agreement": "The slab's 3 methods with dispersion agree on the sign, and span 0.28 eV, or 13% of r²SCAN+rVV10's value. RPBE, without dispersion, has the same sign as r²SCAN+rVV10.", "zero_point_term_to_add_eV": {"r²SCAN+rVV10": -0.11}}, {"quantity": "desorption energy of what leaves", "definition": "The energy of the products apart less that of the path's end. It includes the surface's relaxation afterwards, and no barrier to it was searched for.", "eV": {"r²SCAN+rVV10": 0.04, "HSE06-D3(BJ)": 0.08, "rev-vdW-DF2": 0.06, "RPBE": -0.01}, "agreement": "The slab's 3 methods with dispersion agree on the sign, and span 0.04 eV.", "zero_point_term_to_add_eV": {"r²SCAN+rVV10": -0.05}}], "rate_constants": {"about": "log₁₀ of rates in s⁻¹ over one saddle at one site, by harmonic transition-state theory. Each takes its method's energies, and r²SCAN+rVV10's quantum vibrations of the atoms that the zero-point terms cover, with those under 50 cm⁻¹ raised to that. The spread is that of the methods with dispersion. It isn't the whole error, since tunnelling, other paths, anharmonic motion and the other atoms' entropy are left out. None is given where a barrier is too low for the theory, or from a molecule that the method binds by under 3kT. They haven't been checked against measurements, and aren't rates of growth or etching.", "tables": [{"of": "From the surface before the step over the saddle.", "rates": [{"celsius": 400, "log10_per_second": {"r²SCAN+rVV10": -6.1, "HSE06-D3(BJ)": -5.8, "rev-vdW-DF2": -4.8, "RPBE": -5.0}, "spread_in_decades": 1.3}, {"celsius": 600, "log10_per_second": {"r²SCAN+rVV10": -1.6, "HSE06-D3(BJ)": -1.4, "rev-vdW-DF2": -0.6, "RPBE": -0.7}, "spread_in_decades": 1.0}, {"celsius": 800, "log10_per_second": {"r²SCAN+rVV10": 1.2, "HSE06-D3(BJ)": 1.4, "rev-vdW-DF2": 2.0, "RPBE": 1.9}, "spread_in_decades": 0.8}, {"celsius": 1000, "log10_per_second": {"r²SCAN+rVV10": 3.2, "HSE06-D3(BJ)": 3.3, "rev-vdW-DF2": 3.8, "RPBE": 3.8}, "spread_in_decades": 0.6}]}]}, "notes": ["HSE06-D3(BJ)'s values are less sure, since the program warned of the path's end and the surface after the step (dispersion reference change)."], "states": {"about": "All of these are r²SCAN+rVV10's, unless a key names another method. An atom's number is its place in the cell, and a bonded neighbour is any atom within about 1.3 times the sum of the covalent radii, which at a saddle can be a mere contact. Energies count from the surface before the step, with any arriving gas far away. An imaginary wavenumber is from DFT's curvature along a direction that the optimiser's model gave, so its size is a lower limit. Stiff vibrations are the harmonic ones above 1300 cm⁻¹, of the atoms around the reacting bonds alone. Bader's charges are left out where their basins were doubtful, and on a slab with covalent bonds between like atoms, where their signs can mislead. Löwdin's are on another scale, and are too positive by the electrons that their orbitals miss, as their mean shows. A slab's gap and edges are those of the whole thin slab at its k-points, surface states and underside included, so they aren't the material's own. Those points omit Γ, so they can overstate even the slab's gap, and serve only to compare states. Where a molecule has no bound empty level, its LUMO is a state of its box. The dipole is the whole cell's, and is positive where its positive end is on top.", "in_order": [{"state": "the surface before the step", "is": "a minimum", "energy_eV": 0.0, "lengths_Å": {"H158–H159": 3.47, "Si11–H158": 1.49, "Si12–H159": 1.49, "Si11–H159": 3.25}, "stiff_vibrations_per_cm": [2153, 2160], "bonded_neighbours_Å": {"Si11": "H158 1.49, Si23 2.34, Si27 2.34, Si12 2.41", "Si12": "H159 1.49, Si28 2.35, Si24 2.36, Si11 2.41", "H158": "Si11 1.49", "H159": "Si12 1.49"}, "loewdin_charges_e": {"Si11": 0.16, "Si12": 0.15, "H158": -0.05, "H159": -0.04, "mean of all atoms": 0.04}, "gap_eV": {"r²SCAN+rVV10": 1.76, "HSE06-D3(BJ)": 2.21}, "band_edges_from_the_vacuum_eV": {"r²SCAN+rVV10": {"highest_filled": -5.26, "lowest_empty": -3.5}, "HSE06-D3(BJ)": {"highest_filled": -5.49, "lowest_empty": -3.28}}, "dipole_e_Å": 0.28}, {"state": "the path's start", "is": "a minimum", "energy_eV": 0.0, "lengths_Å": {"H158–H159": 3.47, "Si11–H158": 1.49, "Si12–H159": 1.49, "Si11–H159": 3.25}}, {"state": "the saddle", "is": "a saddle", "energy_eV": 2.67, "lengths_Å": {"H158–H159": 0.96, "Si11–H158": 1.69, "Si12–H159": 2.1, "Si11–H159": 1.74}, "angles_deg": {"Si11–H158–H159": 77, "Si12–H159–H158": 148}, "imaginary_wavenumber_per_cm": 849, "stiff_vibrations_per_cm": [1426, 1868], "bonded_neighbours_Å": {"Si11": "H158 1.69, H159 1.74, Si23 2.32, Si27 2.33, Si12 2.42", "Si12": "Si28 2.38, Si24 2.39, Si11 2.42", "H158": "H159 0.96, Si11 1.69", "H159": "H158 0.96, Si11 1.74"}, "loewdin_charges_e": {"Si11": 0.27, "Si12": -0.22, "H158": 0.04, "H159": 0.15, "mean of all atoms": 0.04}, "gap_eV": {"r²SCAN+rVV10": 1.5, "HSE06-D3(BJ)": 1.91}, "dipole_e_Å": 0.3}, {"state": "the path's end", "is": "a minimum", "energy_eV": 2.13, "lengths_Å": {"H158–H159": 0.74, "Si11–H158": 3.34, "Si12–H159": 4.1, "Si11–H159": 3.2}, "stiff_vibrations_per_cm": [4389], "bonded_neighbours_Å": {"Si11": "Si23 2.30, Si27 2.31, Si12 2.31", "Si12": "Si11 2.31, Si28 2.38, Si24 2.39", "H158": "H159 0.74", "H159": "H158 0.74"}, "loewdin_charges_e": {"Si11": 0.24, "Si12": -0.16, "H158": 0.04, "H159": 0.04, "mean of all atoms": 0.04}, "gap_eV": {"r²SCAN+rVV10": 1.21, "HSE06-D3(BJ)": 1.6}, "dipole_e_Å": 0.22}, {"state": "the surface after the step", "is": "a minimum", "bonded_neighbours_Å": {"Si11": "Si23 2.30, Si12 2.31, Si27 2.31", "Si12": "Si11 2.31, Si28 2.38, Si24 2.39"}, "loewdin_charges_e": {"Si11": 0.23, "Si12": -0.15, "mean of all atoms": 0.04}, "gap_eV": {"r²SCAN+rVV10": 1.17, "HSE06-D3(BJ)": 1.56}, "band_edges_from_the_vacuum_eV": {"r²SCAN+rVV10": {"highest_filled": -5.08, "lowest_empty": -3.91}, "HSE06-D3(BJ)": {"highest_filled": -5.27, "lowest_empty": -3.7}}, "dipole_e_Å": 0.2}, {"state": "the leaving gas", "is": "a molecule of H₂", "lengths_Å": {"H158–H159": 0.74}, "stiff_vibrations_per_cm": [4433], "bonded_neighbours_Å": {"H158": "H159 0.74", "H159": "H158 0.74"}, "loewdin_charges_e": {"H158": 0.04, "H159": 0.04, "mean of all atoms": 0.04}, "homo_lumo_gap_eV": {"r²SCAN+rVV10": 10.91, "HSE06-D3(BJ)": 11.49}}]}, "structures": {"about": "Positions in Å of the reacting groups and the atoms that hold them, with the vacuum along +z. The slab is periodic in its plane, so two bonded atoms may be printed a cell apart. The minima and saddles are r²SCAN+rVV10's.", "the path's start": "Si11 8.42 7.74 14.99; Si12 10.83 7.69 14.99; Si23 7.74 5.85 13.79; Si24 11.46 5.77 13.78; Si27 7.80 9.63 13.76; Si28 11.43 9.61 13.76; H158 7.89 7.75 16.39; H159 11.35 7.71 16.38", "the saddle": "Si11 8.62 7.73 14.65; Si12 10.97 7.70 15.20; Si23 7.74 5.77 13.77; Si24 11.45 5.82 13.81; Si27 7.80 9.70 13.72; Si28 11.42 9.56 13.79; H158 8.22 7.74 16.29; H159 9.18 7.72 16.29", "the path's end": "Si11 8.78 7.73 14.51; Si12 10.98 7.70 15.22; Si23 7.73 5.80 13.79; Si24 11.46 5.82 13.82; Si27 7.79 9.68 13.76; Si28 11.42 9.56 13.80; H158 6.85 8.03 17.21; H159 7.56 8.02 17.45"}, "run_times": ["relaxations with the learned potential PET-MAD and D3(BJ) (159 atoms): 36 s on 8 vCPUs (AMD EPYC).", "search for the step's paths with the learned potential PET-MAD and D3(BJ) (159 atoms): 627 s on 16 vCPUs (AMD EPYC).", "r²SCAN+rVV10 relaxation in our DFT code, with the learned potential PET-MAD choosing the steps, 4 runs (157 to 159 atoms): 66 to 222 s each on 16 vCPUs (AMD EPYC, Intel Xeon).", "r²SCAN+rVV10 single point in our DFT code, with a search for lower electronic states, 8 runs (157 to 159 atoms): 94 to 409 s each on 16 vCPUs (AMD EPYC).", "r²SCAN+rVV10 search for saddles and their ends in our DFT code, with the learned potential PET-MAD choosing the steps (159 atoms): 1,948 s on 16 vCPUs (AMD EPYC).", "r²SCAN+rVV10 relaxation of a molecule in our DFT code, with the learned potential PET-MAD choosing the steps (2 atoms): 19 s on 8 vCPUs (AMD EPYC).", "r²SCAN+rVV10 single point of a molecule in our DFT code, with a search for lower electronic states (2 atoms): 27 s on 8 vCPUs (AMD EPYC).", "rev-vdW-DF2 single point of a molecule in our DFT code, with a search for lower electronic states (2 atoms): 51 s on 8 vCPUs (Intel Xeon).", "RPBE single point of a molecule in our DFT code, with a search for lower electronic states (2 atoms): 13 s on 8 vCPUs (AMD EPYC).", "HSE06-D3(BJ) single point of a molecule in our DFT code, with a search for lower electronic states (2 atoms): 39 s on 8 vCPUs (Intel Xeon).", "rev-vdW-DF2 single point in our DFT code, with a search for lower electronic states (159 atoms): 68 s on 16 vCPUs (AMD EPYC).", "RPBE single point in our DFT code, with a search for lower electronic states (159 atoms): 72 s on 16 vCPUs (AMD EPYC).", "HSE06-D3(BJ) single point in our DFT code, with a search for lower electronic states (159 atoms): 27 s on one H200.", "rev-vdW-DF2 single points on 3 structures in our DFT code, with a search for lower electronic states (159 atoms): 315 s on 16 vCPUs (AMD EPYC).", "RPBE single points on 3 structures in our DFT code, with a search for lower electronic states (159 atoms): 198 s on 16 vCPUs (AMD EPYC).", "HSE06-D3(BJ) single points on 3 structures in our DFT code, with a search for lower electronic states (159 atoms): 72 s on one H200.", "r²SCAN+rVV10 force constants by finite differences in our DFT code, 4 runs (157 to 159 atoms): 633 to 1,422 s each on 16 vCPUs (AMD EPYC, Intel Xeon).", "r²SCAN+rVV10 force constants by finite differences in our DFT code (2 atoms): 33 s on 8 vCPUs (AMD EPYC)."]}